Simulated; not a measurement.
{"formula": "Ta6Nb5", "space_group": "C2/m", "property": "Bader charges", "method": {"name": "r²SCAN, with Bader's analysis of the density", "program": "our DFT code", "known_error": "In our tests on over 100 crystals, our DFT code's and VASP's mean charges of an element differed by 0.01 e in the median, and by about 0.3 e at most, in perchlorates, where our DFT code's match a calculation with all the electrons."}, "notes": ["A Bader charge is not an oxidation state: in a salt it's usually smaller, and in an alloy it also counts how the atoms share the space.", "Our own script averages the atoms' charges, and gives any maximum of the density on a bond between two like atoms of a non-metal or metalloid to those atoms.", "Electrons between the atoms, as in an electride, count as an atom's unless the density has a maximum there.", "The values leave out spin–orbit coupling."], "values": {"mean_charges_e": {"Ta": -0.09, "Nb": 0.1}, "mean_basin_volumes_Å3": {"Ta": 18.6, "Nb": 17.4}}, "structure": {"cell": {"a": 13.646, "b": 4.688, "c": 7.176, "beta": 120.15}, "sites": [["Ta", "4i", 0.0883, 0, 0.4513], ["Ta", "4i", 0.1824, 0, 0.911], ["Ta", "4i", 0.4516, 0, 0.2696], ["Nb", "2a", 0, 0, 0], ["Nb", "4i", 0.2745, 0, 0.3664], ["Nb", "4i", 0.362, 0, 0.8132]], "relaxed_in": "r²SCAN", "starting_structure": "a calculated one from the Alexandria database"}, "ground_state": {"method": "r²SCAN", "program": "our DFT code", "energy_above_hull_meV_per_atom": 5, "magnetic_order": "none"}, "run_times": {"this_property": ["Our DFT code, r²SCAN single point with Bader charges (11 atoms, 525 k-points): 20 s on 16 vCPUs (AMD EPYC)."]}}